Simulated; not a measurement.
{"formula": "YRh4Ga2", "space_group": "Pnma", "property": "relaxed structure and formation energy", "method": {"name": "r²SCAN", "program": "dft", "known_error": "On alloys and other crystals with few anions or none in our tests, it missed measured formation enthalpies by 0.05 eV per atom and volumes by 1.5% on average. Its competing phases and elements may have used any of our builds. Put on one zero, their energies agreed within 0.13 meV per atom in nine of ten, but about one magnetic run in fifty ended in another state."}, "notes": ["A learned potential took the relaxation's first steps, and DFT finished it. No distortion of lower symmetry was looked for, except any that an order of spins or orbitals brings, so the crystal may be unstable against one.", "The hull is built from a list of measured and predicted phases of these elements, in the same method. Most of those were relaxed by a learned potential and then loosely by DFT, which in a few left the potential's cell as it was.", "In our tests the cohesive energies of 22 transition metals missed by 0.4 eV per atom on average, and a compound carries its elements' errors in proportion.", "The states at the Fermi level are averaged over about 0.1 eV.", "A label such as Rh1 counts that element's sites, in the structure's order.", "The formation energy is relative to hcp Y (ferromagnetic in r²SCAN, unlike the real metal; the moments lower that metal by about 40 meV per Y atom), fcc Rh and α-Ga.", "Our list of phases has no other structure of this formula, so none was compared."], "structure": {"cell": {"a": 11.247, "b": 4.219, "c": 9.184}, "sites": [["Y", "4c", 0.1736, 0.25, 0.1458], ["Rh", "4c", 0.0011, 0.25, 0.879], ["Rh", "4c", 0.1579, 0.25, 0.4989], ["Rh", "4c", 0.2259, 0.25, 0.7989], ["Rh", "4c", 0.4387, 0.25, 0.1663], ["Ga", "4c", 0.3657, 0.25, 0.4117], ["Ga", "4c", 0.4383, 0.25, 0.8874]], "relaxed_in": "r²SCAN", "before_relaxation": {"source": "a guess, made by putting other elements into another crystal's structure, and relaxing or resizing it with learned potentials", "space_group": "Pnma", "cell": {"a": 11.232, "b": 4.216, "c": 9.193}, "sites": [["Y", "4c", 0.1691, 0.25, 0.1491], ["Rh", "4c", 0.0022, 0.25, 0.8791], ["Rh", "4c", 0.1567, 0.25, 0.4974], ["Rh", "4c", 0.2264, 0.25, 0.7991], ["Rh", "4c", 0.436, 0.25, 0.1664], ["Ga", "4c", 0.3648, 0.25, 0.4126], ["Ga", "4c", 0.4386, 0.25, 0.8874]]}}, "values": {"formation_energy_eV_per_atom": -0.751, "energy_above_hull_meV_per_atom": 0, "cohesive_energy_eV_per_atom": 5.26, "band_gap_eV": 0.0, "states_at_fermi_level_per_eV_per_atom": 0.48, "unenhanced_sommerfeld_coefficient_mJ_per_K2_per_mol_of_atoms": 1.14, "density_g_per_cm3": 9.76, "volume_Å3_per_atom": 15.56, "magnetic_order": "none", "dimensions_of_bonding": 3, "is_polar": false, "nearest_neighbours_Å": {"Rh–Ga": 2.4, "Y–Rh": 2.78}, "neighbours": {"Y": "11 Rh at 2.78 to 3.25 Å and 5 Ga (2 at 3.04, 1 at 3.26 and 2 at 3.31 Å)", "Rh1": "4 Ga (1 at 2.45, 1 at 2.55 and 2 at 2.60 Å), 5 Rh (1 at 2.63, 2 at 2.95 and 2 at 3.06 Å) and 3 Y (2 at 2.89 and 1 at 3.13 Å)", "Rh2": "4 Ga (1 at 2.47, 2 at 2.58 and 1 at 2.68 Å), 6 Rh at 2.83 to 3.09 Å and 3 Y (2 at 3.14 and 1 at 3.25 Å)", "Rh3": "3 Ga (1 at 2.52 and 2 at 2.57 Å), 6 Rh at 2.63 to 3.09 Å and 3 Y (2 at 2.78 and 1 at 3.24 Å)", "Rh4": "4 Ga (1 at 2.40, 1 at 2.56 and 2 at 2.57 Å), 7 Rh at 2.83 to 3.06 Å and 2 Y at 2.99 and 3.16 Å", "Ga1": "7 Rh at 2.40 to 2.60 Å and 2 Y at 3.04 Å", "Ga2": "8 Rh at 2.52 to 2.68 Å [cube]"}, "shortest_distances_of_other_pairs_Å": {"Ga–Ga": 3.26}, "lowest_mixture_of_other_formulas": [{"formula": "RhGa", "space_group": "Pm-3m", "share_of_atoms": 0.571, "formation_energy_eV_per_atom": -0.727, "structure_is_from": "the Materials Project"}, {"formula": "YRh2", "space_group": "Fd-3m", "share_of_atoms": 0.429, "formation_energy_eV_per_atom": -0.774, "structure_is_from": "the Materials Project"}], "energy_above_that_mixture_meV_per_atom": -4}, "notes_on_the_results": {"notes": ["The relaxed crystal is itself among the listed phases, one built by analogy with a form of YRh₄Ge₂.", "No lower state came from starting with parallel spins."]}, "run_times": {"relaxation_and_ground_state": ["The learned potential PET-MAD, first guess at the structure, which DFT may not use (28 atoms): 9 s on 4 vCPUs (AMD EPYC).", "r²SCAN single point (28 atoms, 24 k-points, spin-polarised): 54 s on 4 vCPUs (Intel Xeon).", "r²SCAN single point, 4 runs (28 atoms): from 13 s (84 k-points, light settings) to 56 s (216 k-points) on 16 vCPUs (Intel Xeon), summing to 1.9 min.", "r²SCAN relaxation (28 atoms, 96 k-points, 6 steps): 34 s on 16 vCPUs (Intel Xeon).", "r²SCAN single point with band energies (28 atoms, 120 k-points, bands at 117 k-points): 49 s on 16 vCPUs (Intel Xeon).", "Together these used 58 vCPU-minutes."]}}